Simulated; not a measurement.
{"formula": "Ba3CaTiWO9", "space_group": "P6_3mc", "property": "spin–orbit splittings at the band edges", "method": {"name": "r²SCAN with spin–orbit coupling", "program": "dft", "known_error": "In our tests on 11 semiconductors with no atom heavier than tellurium, r²SCAN's split-off energies were typically 5% under the measured ones (in Carrier and Wei, arXiv:cond-mat/0403409), while its gaps are usually too narrow, and its spin splittings have had only one test against measurement (Sakano et al., arXiv:1205.3005)."}, "notes": ["The bands, and so the gap, were made self-consistent with spin–orbit coupling, with no atom moved.", "The remaining notes are on the crystal's structure and ground state.", "In a wide-gap oxide of Ti, V, Nb, Ta, Mo or W, the gap in r²SCAN is typically 0 to 15% below the measured edge of absorption, by our tests."], "values": {"r²SCAN_gap_without_the_coupling_eV": 3.4, "r²SCAN_gap_with_the_coupling_eV": 3.32, "valence_top_at": "Γ", "conduction_bottom_at": "Γ", "valence_spin_splitting_meV": 0, "valence_spin_splitting_coefficient_α_eV_Å": "under 0.05", "conduction_spin_splitting_meV": 0, "conduction_spin_splitting_coefficient_α_eV_Å": "under 0.05"}, "structure": {"cell": {"a": 5.927, "c": 14.751}, "sites": [["Ba", "2a", 0, 0, 0], ["Ba", "2b", "1/3", "2/3", 0.1365], ["Ba", "2b", "1/3", "2/3", 0.8444], ["Ca", "2a", 0, 0, 0.2436], ["Ti", "2b", "1/3", "2/3", 0.5977], ["W", "2b", "1/3", "2/3", 0.4038], ["O", "6c", 0.1749, 0.8251, 0.6527], ["O", "6c", 0.1781, 0.8219, 0.3379], ["O", "6c", 0.4817, 0.5183, 0.4902]], "relaxed_in": "r²SCAN", "starting_structure": "a calculated one from the Materials Project"}, "ground_state": {"method": "r²SCAN", "program": "dft", "energy_above_hull_meV_per_atom": 20, "magnetic_order": "none"}, "notes_on_the_results": {"notes": ["Without the coupling, neither edge is a threefold level that lies clear of the other bands, so no split-off energy is given.", "Spins at the valence edge: the band's two branches lie within 1 meV of each other. Near Γ they have no splitting that is linear in k, or one with a coefficient under 0.05 eV Å. The fit gives about 0.008, which is too small to be resolved here.", "Spins at the conduction edge: the band's two branches lie within 1 meV of each other. Near Γ they have no splitting that is linear in k, or one with a coefficient under 0.05 eV Å. The fit gives about 0.011, which is too small to be resolved here."]}, "run_times": {"this_property": ["r²SCAN+SOC single point with band energies (30 atoms, 32 k-points, with a search for the band edges over many further k-points): 1.7 min on 16 vCPUs (AMD EPYC)."]}}